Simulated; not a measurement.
{"formula": "Sr2YBiO6", "space_group": "Pn-3", "property": "electric field gradients and quadrupole couplings", "method": {"name": "r²SCAN", "program": "dft", "known_error": "In our tests on 74 crystals, 83 quadrupole couplings of various elements lay typically 10% from the measured ones, and within 25% four times in five, though small ones can be far off."}, "notes": ["The gradients are for atoms at rest. Vzz is the tensor's principal value of largest size. A coupling is the size of eQVzz/h, for the isotope's tabulated quadrupole moment Q (Stone, IAEA, INDC(NDS)-0833, 2021, and for Bi arXiv:2503.19488). A site's number counts its element's sites in the structure's order. The gradients are calculated with harder PAW data than usual, which can change the gradients at elements other than Bi by about a tenth.", "Spin–orbit coupling is left out, which can move the gradients at and beside Bi. In our tests it moved some heavy elements' by next to nothing, and Bi's in Bi₂Se₃ by over half.", "The remaining notes are on the crystal's structure and ground state.", "The gap in r²SCAN is typically 20 to 30% too narrow, by our tests."], "structure": {"origin_choice": 2, "cell": {"a": 8.437}, "sites": [["Sr", "2a", 0.25, 0.25, 0.25], ["Sr", "6d", 0.25, 0.75, 0.75], ["Y", "4b", 0, 0, 0], ["Bi", "4c", 0.5, 0.5, 0.5], ["O", "24h", 0.0342, 0.5412, 0.7579]], "relaxed_in": "r²SCAN", "starting_structure": "a calculated one from the Materials Project"}, "values": {"sites": {"Sr1": {"Vzz_1e21_V_per_m2": 0.0}, "Sr2": {"Vzz_1e21_V_per_m2": 14.0, "asymmetry": 0.07, "isotope": "87Sr", "quadrupole_coupling_size_MHz": 103, "highest_NQR_line_MHz": 17.2}, "Y": {"Vzz_1e21_V_per_m2": -0.69, "asymmetry": 0.0}, "Bi": {"Vzz_1e21_V_per_m2": -0.66, "asymmetry": 0.0, "Vzz_axis": "along ⟨111⟩", "isotope": "209Bi", "quadrupole_coupling_size_MHz": 6.69, "highest_NQR_line_MHz": 1.12}, "O": {"Vzz_1e21_V_per_m2": 7.85, "asymmetry": 0.27, "isotope": "17O", "quadrupole_coupling_size_MHz": 4.86, "highest_NQR_line_MHz": 1.44}}}, "ground_state": {"method": "r²SCAN", "program": "dft", "energy_above_hull_meV_per_atom": 32, "magnetic_order": "none"}, "notes_on_the_results": {"notes": ["Among the atoms of Bi, Vzz lies along 4 different directions.", "By Löwdin's projections, Bi's p orbital along the axis of Vzz holds 0.57 electrons, and the two across it 0.57 each on average. These counts move charge from anions to cations, so they compare only between sites with like neighbours, and to about 0.03 electron. In our tests an imbalance of under 0.2 electron followed the gradient poorly.", "The remaining notes are on the crystal's structure and ground state.", "The crystal lies 32 meV per atom above another structure of this formula, one built by analogy with a form of Sr₂DyBiO₆, in space group P2_1/c."]}, "run_times": {"this_property": ["r²SCAN single point with electric field gradients (40 atoms, 5×5×5 k-mesh, 800 eV cutoff): 24 s on 16 vCPUs (Intel Xeon).", "r²SCAN single point (40 atoms, 5×5×5 k-mesh): 14 s on 16 vCPUs (Intel Xeon).", "Together these used 10 vCPU-minutes."]}}